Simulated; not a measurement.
{"material": "amorphous Ti₀.₆Sr₀.₄O₁.₆ on Si", "family": "amorphous insulators on silicon, germanium and other cubic channels", "design": {"channel": "Si", "host": "Ti", "guest": "Sr", "share": 0.4, "nitrogen": 0}, "what": "one periodic stack of amorphous Ti₀.₆Sr₀.₄O₁.₆ and Si(001), with two interfaces", "formula": "Sr18Ti27O88Si88", "method": "A stack is periodic, with two abrupt interfaces on Si(001), and has no native oxide, interlayer, hydrogen or fixed charge. The insulator has just enough extra anions to take the electrons of the faces' cut bonds. The insulator was melted and quenched between the faces by the learned potential PET-MAD, with every mass set to 25 u, under restraints that keep the channel whole, its back bonds free of anions, the anions apart and the film unpolarised. Then r²SCAN relaxed it for up to about eight steps at one k-point, with the channel's inner planes held, and lined up the two sides by the potentials at their atoms. The insulator's edges are medians over 6 cells of the glass alone, which PET-MAD quenched and r²SCAN relaxed. They are from PBE0 with 1/ε∞ of exact exchange, in one snapshot of PET-MAD's zero-point and 300 K vibrations. The channel's edges are HSE06's at r²SCAN's lattice, with the valence edge raised as spin–orbit coupling raises r²SCAN's. The code is our DFT code, but for the channel's lattice and spin–orbit shift and the glass's ε∞, which are VASP's.", "check_against_measurements": {"summary": "This method failed its check, against internal photoemission from one group on 12 channels and photoemission from seven groups on silicon. Between channels, a change in the insulator's conduction edge over the channel's valence edge was 0.68 eV off (root mean square), where 0.5 was allowed and predicting no change gives 0.70. A change of insulator was 0.69 eV off for electrons, against 0.64, and 0.87 for holes, against 0.92. Without silica, both were about twice as far off as predicting no change. Against internal photoemission, the conduction edges of insulators other than silica lay 0.5 eV too low on silicon, on average, and 0.5 eV too high on germanium. Barriers for holes were 0.7 eV too high on average, and Al₂O₃'s and HfO₂'s on silicon 0.9 to 2.3 eV too high. Nine of the alloy channels weren't compared, SiGe among them. The channel's gap, which the barrier for electrons subtracts, is unchecked, as are the density, the permittivity and the bonds.", "properties": {}}, "caveats": ["The potential feels no long-range field, and it sets where the ions near the interface end up, and so the interface's dipole. Melting eight pairs again in r²SCAN moved their mean barriers by up to 0.7 eV, and the standard errors leave that out.", "A stack has a gap if r²SCAN gives it over 0.3 eV at its one k-point. The others are averaged in, and the mean is unsound if they are the majority.", "By our own rule, a cell is partly crystallised if its cations' strongest Bragg peak is over half a perfect crystal's. Glassy ones have 0.15 to 0.4 of it, and some lie between.", "The hybrid's gaps of these glasses can miss those of real films by about 2 eV either way. Silica's is 9.9 eV against a measured 8.9 (Afanas'ev and Stesmans, 2000)."], "against_photoemission": "This very pair wasn't compared. In the check's TiO₂ on Si, the barrier for holes is 1.13 eV above one group's measured value. This design may miss by another amount.", "this_stack": {"electron_barrier_ev": 1.263, "hole_barrier_ev": 3.235, "r2scan_gap_at_one_k_point_ev": 1.07}, "mean_of_all_stacks": {"electron_barrier_ev": 0.91, "hole_barrier_ev": 3.591, "percent_with_a_gap": 90.0}, "partly_crystallised": false, "strongest_bragg_peak_of_the_cations": 0.176, "mean_atom_of_the_channel_faces": {"bonds_to_insulator_anions": 2.0, "bonds_to_insulator_cations": 0.0, "bonds_along_the_face": 0.0, "share_with_under_four_bonds": 0.0}, "largest_force_left_ev_angstrom": 0.076, "quench_ps": 14.1, "structure_from_learned_potential": {"lattice_angstrom": [[10.88, 0.0, 0.0], [0.0, 10.88, 0.0], [0.0, 0.0, 32.711]], "sites_fractional": [["Si", 0.0126, 0.0211, 0.4185], ["Si", 0.2203, 0.2338, 0.4179], ["Si", 0.0142, 0.5269, 0.4154], ["Si", 0.226, 0.725, 0.4137], ["Si", 0.5181, 0.019, 0.4174], ["Si", 0.7335, 0.2264, 0.4143], ["Si", 0.5158, 0.5015, 0.414], ["Si", 0.7155, 0.7133, 0.4164], ["Si", 0.1185, 0.3766, 0.3754], ["Si", 0.3714, 0.1277, 0.3778], ["Si", 0.1192, 0.8753, 0.3762], ["Si", 0.3723, 0.6167, 0.3746], ["Si", 0.6274, 0.3684, 0.3728], ["Si", 0.8748, 0.1202, 0.3733], ["Si", 0.619, 0.8699, 0.3759], ["Si", 0.8711, 0.6278, 0.3741], ["Si", 0.9974, 0.25, 0.3328], ["Si", 0.2496, 0.9987, 0.3346], ["Si", 0.9967, 0.753, 0.3329], ["Si", 0.2477, 0.4949, 0.3327], ["Si", 0.496, 0.2474, 0.3331], ["Si", 0.7478, 0.9937, 0.3332], ["Si", 0.4951, 0.747, 0.3332], ["Si", 0.7511, 0.498, 0.3325], ["Si", 0.125, 0.125, 0.291], ["Si", 0.375, 0.375, 0.291], ["Si", 0.125, 0.625, 0.291], ["Si", 0.375, 0.875, 0.291], ["Si", 0.625, 0.125, 0.291], ["Si", 0.875, 0.375, 0.291], ["Si", 0.625, 0.625, 0.291], ["Si", 0.875, 0.875, 0.291], ["Si", 0.0, 0.0, 0.2494], ["Si", 0.25, 0.25, 0.2494], ["Si", 0.0, 0.5, 0.2494], ["Si", 0.25, 0.75, 0.2494], ["Si", 0.5, 0.0, 0.2494], ["Si", 0.75, 0.25, 0.2494], ["Si", 0.5, 0.5, 0.2494], ["Si", 0.75, 0.75, 0.2494], ["Si", 0.125, 0.375, 0.2079], ["Si", 0.375, 0.125, 0.2079], ["Si", 0.125, 0.875, 0.2079], ["Si", 0.375, 0.625, 0.2079], ["Si", 0.625, 0.375, 0.2079], ["Si", 0.875, 0.125, 0.2079], ["Si", 0.625, 0.875, 0.2079], ["Si", 0.875, 0.625, 0.2079], ["Si", 0.0, 0.25, 0.1663], ["Si", 0.25, 0.0, 0.1663], ["Si", 0.0, 0.75, 0.1663], ["Si", 0.25, 0.5, 0.1663], ["Si", 0.5, 0.25, 0.1663], ["Si", 0.75, 0.0, 0.1663], ["Si", 0.5, 0.75, 0.1663], ["Si", 0.75, 0.5, 0.1663], ["Si", 0.125, 0.125, 0.1247], ["Si", 0.375, 0.375, 0.1247], ["Si", 0.125, 0.625, 0.1247], ["Si", 0.375, 0.875, 0.1247], ["Si", 0.625, 0.125, 0.1247], ["Si", 0.875, 0.375, 0.1247], ["Si", 0.625, 0.625, 0.1247], ["Si", 0.875, 0.875, 0.1247], ["Si", 0.0017, 0.9959, 0.0836], ["Si", 0.2517, 0.2513, 0.0827], ["Si", 0.9968, 0.4995, 0.0815], ["Si", 0.2541, 0.7457, 0.0819], ["Si", 0.4979, 0.9996, 0.0845], ["Si", 0.7479, 0.258, 0.0825], ["Si", 0.5009, 0.4971, 0.0807], ["Si", 0.7526, 0.7485, 0.0815], ["Si", 0.1232, 0.3725, 0.0408], ["Si", 0.3815, 0.1256, 0.0419], ["Si", 0.128, 0.8713, 0.0409], ["Si", 0.3708, 0.6146, 0.0379], ["Si", 0.6276, 0.3783, 0.0358], ["Si", 0.8768, 0.1279, 0.0456], ["Si", 0.6177, 0.8741, 0.043], ["Si", 0.8717, 0.62, 0.0366], ["Si", 0.0151, 0.2272, 0.001], ["Si", 0.2331, 0.0212, 0.0023], ["Si", 0.03, 0.7207, 0.0005], ["Si", 0.2276, 0.5022, 0.994], ["Si", 0.5228, 0.2262, 0.9969], ["Si", 0.7292, 0.0237, 0.008], ["Si", 0.5081, 0.7367, 0.0], ["Si", 0.7196, 0.5305, 0.989], ["O", 0.8476, 0.8606, 0.8143], ["O", 0.8123, 0.3309, 0.6067], ["O", 0.4995, 0.4503, 0.7752], ["O", 0.6171, 0.6041, 0.4301], ["Ti", 0.5952, 0.1066, 0.6579], ["O", 0.6327, 0.1167, 0.4282], ["Sr", 0.2683, 0.5198, 0.6414], ["O", 0.2999, 0.3145, 0.6152], ["O", 0.309, 0.7504, 0.5362], ["O", 0.453, 0.796, 0.9584], ["Sr", 0.411, 0.9302, 0.7515], ["O", 0.563, 0.3644, 0.598], ["Ti", 0.4208, 0.6225, 0.5449], ["O", 0.9888, 0.3223, 0.5174], ["O", 0.7416, 0.7574, 0.9123], ["O", 0.9907, 0.7651, 0.9542], ["O", 0.7371, 0.0828, 0.6237], ["O", 0.3662, 0.2295, 0.7218], ["Ti", 0.6787, 0.5913, 0.8901], ["Sr", 0.7428, 0.9804, 0.483], ["O", 0.744, 0.7924, 0.5437], ["O", 0.5586, 0.9866, 0.6932], ["O", 0.1218, 0.1237, 0.4295], ["O", 0.8993, 0.9276, 0.889], ["O", 0.1306, 0.1289, 0.9916], ["Ti", 0.7326, 0.8685, 0.8583], ["O", 0.2815, 0.9938, 0.9555], ["O", 0.9039, 0.2518, 0.859], ["Sr", 0.0605, 0.9009, 0.8351], ["O", 0.6707, 0.0096, 0.8861], ["Ti", 0.1958, 0.8592, 0.563], ["O", 0.1247, 0.2638, 0.7141], ["Sr", 0.6596, 0.4614, 0.6651], ["O", 0.2499, 0.4818, 0.7491], ["O", 0.4584, 0.1013, 0.8023], ["Ti", 0.2975, 0.1013, 0.8295], ["O", 0.8634, 0.6535, 0.6762], ["O", 0.1262, 0.6691, 0.6821], ["O", 0.0395, 0.4828, 0.6333], ["O", 0.792, 0.0286, 0.737], ["O", 0.8882, 0.3968, 0.687], ["Ti", 0.7249, 0.9207, 0.5854], ["O", 0.0068, 0.115, 0.7954], ["O", 0.0403, 0.6531, 0.827], ["O", 0.6307, 0.8523, 0.6212], ["O", 0.2818, 0.9029, 0.6913], ["O", 0.2392, 0.2382, 0.801], ["Ti", 0.7728, 0.1831, 0.5726], ["O", 0.6792, 0.052, 0.5495], ["Sr", 0.0949, 0.1252, 0.5117], ["Sr", 0.4343, 0.3891, 0.8454], ["Sr", 0.2434, 0.1389, 0.6624], ["O", 0.4667, 0.4252, 0.4534], ["O", 0.52, 0.7512, 0.5098], ["Sr", 0.8028, 0.1648, 0.9202], ["O", 0.2513, 0.284, 0.4641], ["O", 0.7959, 0.271, 0.456], ["Ti", 0.7735, 0.3274, 0.8335], ["O", 0.7455, 0.5099, 0.9406], ["Sr", 0.9165, 0.6625, 0.5847], ["O", 0.6262, 0.9476, 0.8146], ["O", 0.4581, 0.2651, 0.9561], ["Ti", 0.6821, 0.6774, 0.5102], ["O", 0.9547, 0.9928, 0.4623], ["Ti", 0.0549, 0.2246, 0.8292], ["Sr", 0.8248, 0.6246, 0.7909], ["Ti", 0.5445, 0.0784, 0.8535], ["O", 0.5244, 0.5564, 0.8863], ["O", 0.0609, 0.7977, 0.5491], ["Sr", 0.9163, 0.2124, 0.7334], ["O", 0.1234, 0.6241, 0.4289], ["Ti", 0.432, 0.2619, 0.5902], ["O", 0.486, 0.9628, 0.4621], ["Sr", 0.2576, 0.224, 0.9304], ["Ti", 0.3765, 0.8591, 0.4938], ["Ti", 0.3577, 0.879, 0.9209], ["Ti", 0.9912, 0.031, 0.6132], ["Ti", 0.9849, 0.5626, 0.692], ["O", 0.9393, 0.4789, 0.4539], ["O", 0.4419, 0.9351, 0.8773], ["O", 0.7241, 0.5607, 0.6026], ["O", 0.4597, 0.1231, 0.6223], ["Ti", 0.41, 0.5575, 0.7447], ["O", 0.2958, 0.7889, 0.4519], ["O", 0.7198, 0.7819, 0.7455], ["O", 0.0072, 0.1829, 0.6414], ["O", 0.4087, 0.7086, 0.7662], ["Ti", 0.86, 0.8505, 0.9342], ["O", 0.0018, 0.5649, 0.7476], ["Sr", 0.4208, 0.7221, 0.8395], ["O", 0.1369, 0.0181, 0.5893], ["O", 0.1317, 0.6187, 0.9861], ["Ti", 0.1232, 0.5364, 0.798], ["O", 0.5739, 0.5407, 0.5313], ["O", 0.4543, 0.5687, 0.6906], ["O", 0.1537, 0.1303, 0.8653], ["O", 0.6364, 0.2353, 0.8478], ["O", 0.6392, 0.1281, 0.9862], ["O", 0.7368, 0.3056, 0.5343], ["O", 0.245, 0.4485, 0.9486], ["O", 0.2615, 0.9537, 0.8093], ["Ti", 0.7429, 0.9176, 0.7729], ["O", 0.2719, 0.9661, 0.5187], ["Sr", 0.5716, 0.241, 0.7552], ["O", 0.2538, 0.7794, 0.8959], ["Ti", 0.6824, 0.4529, 0.566], ["O", 0.9173, 0.1105, 0.5643], ["O", 0.6615, 0.7182, 0.8453], ["O", 0.0508, 0.39, 0.8089], ["O", 0.758, 0.4879, 0.8526], ["O", 0.4034, 0.1686, 0.8724], ["Ti", 0.2443, 0.305, 0.7467], ["Sr", 0.1379, 0.5945, 0.8989], ["Sr", 0.7958, 0.8678, 0.6796], ["O", 0.3201, 0.4952, 0.5245], ["O", 0.7998, 0.5415, 0.5232], ["O", 0.0314, 0.9417, 0.6639], ["O", 0.8796, 0.8907, 0.6064], ["O", 0.2316, 0.7968, 0.6171], ["O", 0.6282, 0.2443, 0.6846], ["O", 0.2574, 0.536, 0.8346], ["Sr", 0.4502, 0.7833, 0.6514], ["O", 0.8073, 0.9706, 0.9689], ["O", 0.4214, 0.6204, 0.5978], ["Ti", 0.1567, 0.8277, 0.6665], ["O", 0.6174, 0.6408, 0.9884], ["Ti", 0.3688, 0.3669, 0.495], ["O", 0.9632, 0.2651, 0.9577], ["Ti", 0.8637, 0.385, 0.4951], ["Ti", 0.9476, 0.3436, 0.6385], ["O", 0.7497, 0.7581, 0.4628], ["O", 0.7768, 0.3298, 0.7801], ["O", 0.4128, 0.2555, 0.5331]]}, "structure_after_r2scan": {"lattice_angstrom": [[10.88, 0.0, 0.0], [0.0, 10.88, 0.0], [0.0, 0.0, 32.711]], "sites_fractional": [["Si", 0.0154, 0.025, 0.4178], ["Si", 0.2245, 0.2368, 0.4178], ["Si", 0.0167, 0.5304, 0.4148], ["Si", 0.2281, 0.7273, 0.4142], ["Si", 0.5214, 0.0217, 0.4165], ["Si", 0.7359, 0.2292, 0.4142], ["Si", 0.5191, 0.505, 0.4143], ["Si", 0.7189, 0.7175, 0.4159], ["Si", 0.1208, 0.3788, 0.3759], ["Si", 0.3737, 0.13, 0.3777], ["Si", 0.1218, 0.8774, 0.3766], ["Si", 0.3737, 0.6186, 0.3754], ["Si", 0.6285, 0.3709, 0.3732], ["Si", 0.8768, 0.1237, 0.3732], ["Si", 0.6211, 0.8723, 0.3757], ["Si", 0.8734, 0.6306, 0.3738], ["Si", 0.9999, 0.2521, 0.3326], ["Si", 0.251, 0.0002, 0.3344], ["Si", 0.9993, 0.755, 0.3327], ["Si", 0.2494, 0.4968, 0.3328], ["Si", 0.4982, 0.2492, 0.3329], ["Si", 0.7499, 0.996, 0.333], ["Si", 0.4966, 0.7476, 0.3333], ["Si", 0.7523, 0.4998, 0.3324], ["Si", 0.125, 0.125, 0.291], ["Si", 0.375, 0.375, 0.291], ["Si", 0.125, 0.625, 0.291], ["Si", 0.375, 0.875, 0.291], ["Si", 0.625, 0.125, 0.291], ["Si", 0.875, 0.375, 0.291], ["Si", 0.625, 0.625, 0.291], ["Si", 0.875, 0.875, 0.291], ["Si", 0.0, 0.0, 0.2494], ["Si", 0.25, 0.25, 0.2494], ["Si", 0.0, 0.5, 0.2494], ["Si", 0.25, 0.75, 0.2494], ["Si", 0.5, 0.0, 0.2494], ["Si", 0.75, 0.25, 0.2494], ["Si", 0.5, 0.5, 0.2494], ["Si", 0.75, 0.75, 0.2494], ["Si", 0.125, 0.375, 0.2079], ["Si", 0.375, 0.125, 0.2079], ["Si", 0.125, 0.875, 0.2079], ["Si", 0.375, 0.625, 0.2079], ["Si", 0.625, 0.375, 0.2079], ["Si", 0.875, 0.125, 0.2079], ["Si", 0.625, 0.875, 0.2079], ["Si", 0.875, 0.625, 0.2079], ["Si", 0.0, 0.25, 0.1663], ["Si", 0.25, 0.0, 0.1663], ["Si", 0.0, 0.75, 0.1663], ["Si", 0.25, 0.5, 0.1663], ["Si", 0.5, 0.25, 0.1663], ["Si", 0.75, 0.0, 0.1663], ["Si", 0.5, 0.75, 0.1663], ["Si", 0.75, 0.5, 0.1663], ["Si", 0.125, 0.125, 0.1247], ["Si", 0.375, 0.375, 0.1247], ["Si", 0.125, 0.625, 0.1247], ["Si", 0.375, 0.875, 0.1247], ["Si", 0.625, 0.125, 0.1247], ["Si", 0.875, 0.375, 0.1247], ["Si", 0.625, 0.625, 0.1247], ["Si", 0.875, 0.875, 0.1247], ["Si", 0.0015, 0.9964, 0.0839], ["Si", 0.2511, 0.2516, 0.083], ["Si", 0.9967, 0.4999, 0.0819], ["Si", 0.253, 0.747, 0.0822], ["Si", 0.4981, 0.9997, 0.0841], ["Si", 0.7481, 0.2577, 0.0831], ["Si", 0.5004, 0.4985, 0.0812], ["Si", 0.7521, 0.7489, 0.0818], ["Si", 0.1228, 0.3731, 0.0413], ["Si", 0.3787, 0.1264, 0.0421], ["Si", 0.1269, 0.8728, 0.0409], ["Si", 0.3701, 0.6166, 0.0386], ["Si", 0.6275, 0.3791, 0.037], ["Si", 0.8772, 0.1285, 0.0462], ["Si", 0.6197, 0.8742, 0.0425], ["Si", 0.8703, 0.62, 0.0371], ["Si", 0.0133, 0.2299, 0.0016], ["Si", 0.2298, 0.0244, 0.0026], ["Si", 0.0277, 0.7218, 0.0016], ["Si", 0.227, 0.5053, 0.9955], ["Si", 0.5213, 0.2295, 0.9986], ["Si", 0.7311, 0.0258, 0.0082], ["Si", 0.5093, 0.7356, 0.0009], ["Si", 0.7193, 0.5295, 0.9905], ["O", 0.8532, 0.8648, 0.8127], ["O", 0.8243, 0.3357, 0.6087], ["O", 0.5071, 0.4605, 0.7768], ["O", 0.6205, 0.6085, 0.4297], ["Ti", 0.6072, 0.1177, 0.6593], ["O", 0.6354, 0.1193, 0.4282], ["Sr", 0.2754, 0.5335, 0.6418], ["O", 0.3124, 0.3281, 0.6171], ["O", 0.3203, 0.7598, 0.5391], ["O", 0.4535, 0.7955, 0.9592], ["Sr", 0.415, 0.9379, 0.753], ["O", 0.5745, 0.3786, 0.5998], ["Ti", 0.4312, 0.6292, 0.546], ["O", 0.9958, 0.3224, 0.5153], ["O", 0.7362, 0.7628, 0.9161], ["O", 0.9863, 0.7675, 0.9554], ["O", 0.7481, 0.0895, 0.6252], ["O", 0.376, 0.2408, 0.7227], ["Ti", 0.6842, 0.5966, 0.8922], ["Sr", 0.7463, 0.985, 0.4826], ["O", 0.7531, 0.7966, 0.5443], ["O", 0.5643, 0.9986, 0.6941], ["O", 0.1258, 0.1269, 0.4296], ["O", 0.9027, 0.9127, 0.8869], ["O", 0.1272, 0.1308, 0.9902], ["Ti", 0.7414, 0.8752, 0.8584], ["O", 0.2837, 0.9981, 0.956], ["O", 0.9013, 0.251, 0.8617], ["Sr", 0.066, 0.9056, 0.835], ["O", 0.684, 0.0203, 0.8851], ["Ti", 0.2084, 0.8713, 0.5641], ["O", 0.1335, 0.27, 0.7158], ["Sr", 0.6718, 0.4728, 0.6665], ["O", 0.2573, 0.4899, 0.7516], ["O", 0.464, 0.1087, 0.8031], ["Ti", 0.3024, 0.1128, 0.8302], ["O", 0.8629, 0.6531, 0.6839], ["O", 0.1297, 0.6789, 0.6848], ["O", 0.048, 0.4915, 0.6351], ["O", 0.8025, 0.0295, 0.7371], ["O", 0.8991, 0.4016, 0.6892], ["Ti", 0.7373, 0.9247, 0.5863], ["O", 0.0141, 0.1235, 0.7973], ["O", 0.0475, 0.6613, 0.8287], ["O", 0.6422, 0.8581, 0.6225], ["O", 0.2901, 0.9107, 0.6917], ["O", 0.2454, 0.2493, 0.8018], ["Ti", 0.7865, 0.1878, 0.5742], ["O", 0.6957, 0.0568, 0.5503], ["Sr", 0.0995, 0.1239, 0.5099], ["Sr", 0.4421, 0.3959, 0.8478], ["Sr", 0.2567, 0.1502, 0.6632], ["O", 0.4748, 0.4313, 0.4553], ["O", 0.5269, 0.755, 0.5094], ["Sr", 0.7813, 0.1969, 0.9254], ["O", 0.2588, 0.2868, 0.4641], ["O", 0.797, 0.2724, 0.4567], ["Ti", 0.7768, 0.3322, 0.8351], ["O", 0.7456, 0.5049, 0.9418], ["Sr", 0.9332, 0.67, 0.58], ["O", 0.6303, 0.9526, 0.8152], ["O", 0.4665, 0.2698, 0.9559], ["Ti", 0.6899, 0.6827, 0.5105], ["O", 0.9576, 0.9977, 0.4621], ["Ti", 0.0547, 0.2313, 0.8332], ["Sr", 0.8309, 0.6312, 0.7926], ["Ti", 0.5495, 0.0811, 0.8546], ["O", 0.5301, 0.5641, 0.8875], ["O", 0.071, 0.8195, 0.5485], ["Sr", 0.9237, 0.2151, 0.7348], ["O", 0.1254, 0.6268, 0.4297], ["Ti", 0.4441, 0.2764, 0.5914], ["O", 0.4888, 0.9653, 0.4616], ["Sr", 0.2638, 0.2298, 0.9323], ["Ti", 0.3823, 0.8625, 0.4938], ["Ti", 0.3635, 0.8847, 0.9224], ["Ti", 0.0053, 0.0388, 0.6149], ["Ti", 0.9913, 0.5669, 0.6956], ["O", 0.9401, 0.4841, 0.4535], ["O", 0.4549, 0.9393, 0.8795], ["O", 0.7474, 0.5675, 0.604], ["O", 0.4733, 0.1376, 0.6232], ["Ti", 0.4158, 0.5671, 0.7467], ["O", 0.2963, 0.7894, 0.4536], ["O", 0.7169, 0.7865, 0.7457], ["O", 0.0206, 0.1896, 0.6432], ["O", 0.4116, 0.7176, 0.7686], ["Ti", 0.8579, 0.8557, 0.9352], ["O", 0.0105, 0.5649, 0.7508], ["Sr", 0.4297, 0.7285, 0.8418], ["O", 0.1549, 0.0271, 0.5934], ["O", 0.1298, 0.6207, 0.9862], ["Ti", 0.1307, 0.5422, 0.8017], ["O", 0.5865, 0.5503, 0.5341], ["O", 0.4591, 0.5795, 0.6926], ["O", 0.1593, 0.1411, 0.8671], ["O", 0.6371, 0.2447, 0.8492], ["O", 0.6369, 0.1301, 0.9883], ["O", 0.7479, 0.3112, 0.5367], ["O", 0.2474, 0.4524, 0.9498], ["O", 0.2659, 0.965, 0.81], ["Ti", 0.7451, 0.9215, 0.7728], ["O", 0.2803, 0.9729, 0.5195], ["Sr", 0.5787, 0.2504, 0.7567], ["O", 0.2607, 0.7877, 0.896], ["Ti", 0.6989, 0.4609, 0.5675], ["O", 0.9332, 0.1164, 0.5664], ["O", 0.6726, 0.7226, 0.8466], ["O", 0.0556, 0.3999, 0.8161], ["O", 0.7633, 0.4932, 0.8541], ["O", 0.408, 0.1724, 0.8736], ["Ti", 0.2533, 0.314, 0.748], ["Sr", 0.1427, 0.6037, 0.902], ["Sr", 0.8065, 0.8703, 0.6803], ["O", 0.33, 0.5032, 0.5254], ["O", 0.8101, 0.5456, 0.5236], ["O", 0.0372, 0.9469, 0.6656], ["O", 0.8913, 0.896, 0.6068], ["O", 0.2365, 0.797, 0.6183], ["O", 0.6427, 0.254, 0.6866], ["O", 0.2658, 0.5445, 0.837], ["Sr", 0.4603, 0.793, 0.6529], ["O", 0.8089, 0.9852, 0.967], ["O", 0.4333, 0.6288, 0.599], ["Ti", 0.1637, 0.8347, 0.6676], ["O", 0.6155, 0.638, 0.988], ["Ti", 0.374, 0.3724, 0.4957], ["O", 0.9574, 0.2727, 0.9592], ["Ti", 0.8696, 0.387, 0.4942], ["Ti", 0.9589, 0.3506, 0.6406], ["O", 0.7559, 0.7613, 0.4626], ["O", 0.7843, 0.3317, 0.7817], ["O", 0.4236, 0.2653, 0.5346]]}, "definitions": "The barrier for holes is the channel's valence edge less the insulator's, and that for electrons is the insulator's conduction edge less the channel's. By our own rule, the glass's valence edge passes over one filled level for every 20 anions, which in oxides usually puts it 0.2 to 0.7 eV under the highest, and with nitrogen can put it further. Its conduction edge passes over up to as many empty levels that are spread over fewer than ten atoms.", "run_times": ["r²SCAN and HSE06 on the channel's crystal in our DFT code (8 atoms): 26 s on 16 vCPUs (Intel Xeon).", "melt, quench and vibrations of the glass with PET-MAD, 6 runs (104 atoms): 2,027 to 2,237 s each on 4 vCPUs (AMD EPYC).", "r²SCAN relaxation of the glass in our DFT code, 6 runs (104 atoms): 113 to 345 s each on 16 vCPUs (AMD EPYC).", "levels of the glass in our DFT code, once with HSE06 and twice with dielectric-dependent PBE0, 6 runs (104 atoms): 245 to 674 s each on 16 vCPUs (AMD EPYC, Intel Xeon).", "melt and quench of the insulator on the channel with PET-MAD, 10 runs (221 atoms): 773 to 1,249 s each on 16 vCPUs (AMD EPYC, Intel Xeon).", "r²SCAN relaxation of the stack in our DFT code, 10 runs (221 atoms): 210 to 404 s each on 16 vCPUs (AMD EPYC, Intel Xeon)."]}